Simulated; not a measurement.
{"material": "amorphous Ni₆₃Si₂₀B₁₇", "nominal_atomic_percent": {"B": 17.0, "Ni": 63.0, "Si": 20.0}, "how_its_cells_were_made": "The learned potential PET-MAD-S 1.6 cooled 6 melts of about 100 atoms (starting temperature 2300 to 2600 K) at 64 to 71 K/ps, with its pressure corrected to DFT's, to 45% of their starting temperature, and then to 300 K in a few ps. VASP, in r²SCAN at one k-point, without spin, then relaxed each glass's atoms and volume at 0 K. So fast a quench leaves more disorder than a real glass has, and the composition may really crystallise or unmix.", "cell": "Number 4 of 6. One cell's values scatter about the glass's.", "atoms_in_the_cell": {"B": 18, "Ni": 64, "Si": 20}, "structure": {"method": "A learned potential's quench, relaxed in r²SCAN by VASP.", "cubic_cell_side_angstrom": 10.052, "positions_angstrom": {"B": [[3.88, 0.11, 9.98], [7.63, 2.51, 5.49], [4.82, 6.88, 9.71], [7.91, 7.79, 4.44], [1.14, 7.13, 3.95], [1.31, 8.07, 9.12], [5.6, 7.56, 1.12], [1.39, 2.3, 6.08], [9.54, 0.08, 4.66], [0.36, 3.61, 5.17], [8.35, 1.37, 4.22], [9.52, 2.82, 8.01], [5.28, 6.06, 4.26], [3.19, 1.03, 8.51], [9.23, 9.61, 6.43], [3.39, 6.15, 0.33], [4.42, 7.78, 4.24], [2.67, 4.62, 3.13]], "Ni": [[8.11, 5.96, 5.02], [9.42, 9.81, 0.66], [4.55, 4.25, 3.66], [0.9, 7.99, 1.01], [9.37, 2.14, 9.92], [7.08, 5.56, 7.33], [4.92, 8.88, 2.48], [6.79, 7.03, 2.86], [0.62, 5.68, 5.34], [0.83, 9.58, 3.12], [3.44, 8.15, 0.68], [2.91, 0.21, 1.89], [5.2, 1.06, 8.49], [1.96, 6.16, 2.11], [7.7, 0.38, 7.66], [7.54, 9.71, 5.27], [3.39, 2.86, 7.35], [4.99, 9.64, 4.78], [2.23, 8.52, 4.94], [8.67, 3.53, 4.07], [3.2, 7.4, 8.5], [9.51, 6.6, 3.08], [9.51, 7.16, 9.15], [4.06, 5.15, 8.56], [9.26, 1.66, 6.23], [8.53, 9.08, 3.12], [10.02, 9.51, 8.2], [5.55, 5.3, 0.9], [1.6, 5.83, 9.4], [5.38, 8.85, 9.35], [9.24, 4.57, 9.03], [3.98, 8.03, 6.34], [1.1, 7.41, 7.15], [2.96, 6.22, 4.49], [6.05, 1.7, 6.24], [3.07, 2.0, 0.29], [8.0, 5.42, 1.24], [0.44, 1.84, 4.01], [3.57, 0.64, 6.45], [1.85, 9.95, 9.76], [1.14, 3.62, 0.9], [4.73, 5.55, 6.15], [8.49, 1.37, 2.2], [0.72, 4.36, 3.28], [6.59, 2.42, 3.63], [5.36, 0.94, 0.98], [1.03, 4.05, 7.22], [2.52, 2.61, 2.78], [9.77, 8.08, 5.1], [6.91, 6.93, 9.61], [1.19, 1.71, 8.06], [8.05, 7.97, 7.06], [1.11, 0.28, 5.94], [8.77, 3.97, 6.47], [6.18, 7.48, 5.36], [6.99, 9.13, 1.17], [6.49, 4.11, 5.33], [7.49, 2.72, 8.26], [4.52, 1.35, 3.32], [5.08, 3.21, 9.54], [2.42, 3.86, 5.12], [4.36, 6.53, 2.52], [7.06, 3.07, 1.02], [3.33, 4.41, 1.16]], "Si": [[2.29, 9.31, 7.6], [6.55, 0.21, 3.14], [5.54, 7.11, 7.7], [0.92, 1.34, 1.45], [2.58, 5.76, 6.78], [6.95, 4.61, 9.37], [4.88, 2.98, 1.77], [2.7, 8.2, 2.8], [5.55, 3.7, 7.37], [5.74, 9.5, 6.92], [9.33, 6.06, 7.12], [8.64, 7.67, 1.28], [4.33, 2.62, 5.2], [2.33, 3.7, 9.1], [0.1, 5.68, 0.97], [7.33, 1.06, 9.92], [6.83, 4.73, 3.06], [7.97, 8.86, 9.16], [9.17, 3.5, 1.82], [2.58, 0.7, 4.21]]}}, "density": {"method": "The volume that VASP's r²SCAN gave after the learned potential's quench.", "known_error": "Against 31 measured amorphous metals it was 3% high on average, and its root-mean-square error in a change was 9%.", "g_per_cm3": 7.38}, "resistivity": {"method": "Calculated by the Kubo–Greenwood formula, in r²SCAN without spin, by our plane-wave PAW DFT code, at 500 eV on a shifted 3×3×3 mesh. The formula's delta function is broadened to a half-width of 0.1 eV at 1/e of its height. The conductivity is averaged over the axes. The structure is VASP's relaxed one, with no thermal motion, so the temperature enters only by the Fermi function. Spin–orbit coupling, localisation beyond the cell, and a real sample's impurities, voids and surfaces are left out.", "known_error": "It narrowly missed our bar on 93 measured amorphous metals with under 40% of Mn, Fe and Co. It was about 10% low on average, and the root-mean-square error of the logarithm was 26% (32% among films), against 53% for one constant. By a split made afterwards, the 71 that are based on transition metals give 21% against 28%, with 83% of clearly different pairs in the right order, where our bar is 85%. All ten that measure over 300 µΩ cm came out at 0.4 to 0.7 of that. Only one of the 93 held nitrogen, and none was a boride or phosphide of an early transition metal.", "at_300_k_microohm_cm": 159.0, "at_other_broadenings_microohm_cm": {"0.05 eV": 166.0, "0.2 eV": 152.0, "0.4 eV": 161.0}, "notes_on_the_results": {"cautions": ["Among the checked alloys that were calculated at 100 to 200 µΩ cm, one constant did as well as this method (22%), so a small difference from another such alloy may not be real."]}}, "density_of_states": {"method": "Our sums over the same levels, in r²SCAN without spin, by our plane-wave PAW DFT code, each broadened by exp(−x²/s²) with s = 0.15 eV, and counting both spins.", "known_error": "It wasn't checked against measurements. A measured Sommerfeld coefficient is larger than the bare one, by the electrons' coupling to vibrations and spins.", "at_the_fermi_level_per_ev_and_atom": 0.4}, "run_times": ["r²SCAN ground state and Kubo–Greenwood sums in our DFT code (102 atoms): 134 s on 16 vCPUs (AMD EPYC)."]}